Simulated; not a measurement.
{"formula": "Ti5Si2As2", "space_group": "Cmce", "property": "electric field gradients and quadrupole couplings", "method": {"name": "r²SCAN", "program": "dft", "known_error": "In our tests on 74 crystals, 83 quadrupole couplings of various elements lay typically 10% from the measured ones, and within 25% four times in five, though small ones can be far off."}, "notes": ["The gradients are for atoms at rest. Vzz is the tensor's principal value of largest size. A coupling is the size of eQVzz/h, for the isotope's tabulated quadrupole moment Q (Stone, IAEA, INDC(NDS)-0833, 2021). A site's number counts its element's sites in the structure's order."], "caution": "Some of these results are doubtful; see the notes after them.", "structure": {"cell": {"a": 12.75, "b": 6.699, "c": 6.624}, "sites": [["Ti", "4a", 0, 0, 0], ["Ti", "16g", 0.1337, 0.1641, 0.3344], ["Si", "8f", 0, 0.1287, 0.6273], ["As", "8d", 0.2034, 0, 0]], "relaxed_in": "r²SCAN", "starting_structure": "a calculated one from the Alexandria database"}, "values": {"sites": {"Ti1": {"Vzz_1e21_V_per_m2": 2.44, "asymmetry": 0.36, "isotope": "49Ti", "quadrupole_coupling_size_MHz": 14.5, "highest_NQR_line_MHz": 3.07}, "Ti2": {"Vzz_1e21_V_per_m2": -1.87, "asymmetry": 0.59, "isotope": "49Ti", "quadrupole_coupling_size_MHz": 11.1, "highest_NQR_line_MHz": 2.3}, "Si": {"Vzz_1e21_V_per_m2": 1.94, "asymmetry": 0.07}, "As": {"Vzz_1e21_V_per_m2": 4.49, "asymmetry": 0.54, "Vzz_axis": "at 89° to its shortest bond (to Ti)", "isotope": "75As", "quadrupole_coupling_size_MHz": 33.8, "highest_NQR_line_MHz": 17.7}}}, "ground_state": {"method": "r²SCAN", "program": "dft", "energy_above_hull_meV_per_atom": 0, "magnetic_order": "none"}, "notes_on_the_results": {"notes": ["By Löwdin's projections, As's p orbital along the axis of Vzz holds 1.29 electrons, and the two across it 1.32 each on average. These counts move charge from anions to cations, so they compare only between sites with like neighbours, and to about 0.03 electron. In our tests an imbalance of under 0.2 electron followed the gradient poorly.", "At Ti1, Ti2 and Si, a coarser mesh of k-points may change the gradient by up to a quarter, or by 0.04 × 10²¹ V/m² where it is small."]}, "run_times": {"this_property": ["r²SCAN single point with electric field gradients, 2 runs (18 atoms): 13 s (320 k-points) and 22 s (720 k-points) on 16 vCPUs (AMD EPYC).", "r²SCAN single point (18 atoms, 320 k-points): 20 s on 16 vCPUs (AMD EPYC).", "Together these used 15 vCPU-minutes."]}}